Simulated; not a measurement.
{"formula": "IF3", "space_group": "Pnma", "property": "effective masses", "method": {"name": "r²SCAN+rVV10 without spin–orbit coupling or phonons, as the bare bands' conductivity masses, averaged over each edge's carriers at 300 K", "program": "The DFT code and BoltzTraP2 26.3.1", "known_error": "We have no test on crystals of molecules, whose masses depend strongly on the functional, and whose real carriers often hop as small polarons."}, "notes": ["A carrier's mass is the harmonic mean over directions.", "The distance to the next band is the least at one k-point, among the states within 0.1 eV of the edge.", "Spin–orbit coupling on its heavy atoms can change the masses markedly.", "Coordinates of k are in the reciprocal axes of the conventional cell.", "The remaining notes are on the crystal's structure and ground state.", "In a crystal of molecules, the gap in r²SCAN+rVV10 was typically 35 to 45% narrower than by G₀W₀ in our tests."], "structure": {"cell": {"a": 8.586, "b": 6.608, "c": 4.612}, "sites": [["I", "4c", 0.1876, 0.25, -0.0073], ["F", "4c", 0.0662, 0.25, 0.3335], ["F", "8d", 0.1672, 0.548, 0.0617]], "relaxed_in": "r²SCAN+rVV10", "starting_structure": "a calculated one from the Materials Project"}, "values": {"electron_mass_mₑ": 1.2, "electron_masses_by_direction_mₑ": {"along b": 0.73, "along a": 1.9, "along c": 1.9}, "electron_density_of_states_mass_mₑ": 3.5, "effective_density_of_conduction_states_at_300_K_per_cm3": 1.7e+20, "conduction_bottom_at": "near k = (0.04, 0.43, 0.37)", "distance_to_the_next_conduction_band_eV": 0.0, "hole_mass_mₑ": 2.2, "hole_masses_by_direction_mₑ": {"along c": 1.5, "along a": 1.7, "along b": 7.7}, "hole_density_of_states_mass_mₑ": 4.1, "effective_density_of_valence_states_at_300_K_per_cm3": 2.1e+20, "valence_top_at": "near k = (0, 0, 0.42)", "distance_to_the_next_valence_band_eV": 0.0}, "ground_state": {"method": "r²SCAN+rVV10", "program": "dft", "energy_above_hull_meV_per_atom": 101, "magnetic_order": "none"}, "run_times": {"this_property": ["r²SCAN+rVV10 single point with band energies, 6 runs (16 atoms, 36 k-points): from 6 s (bands at 245 k-points) to 16 s (bands at 248 k-points) on 16 vCPUs, summing to 56 s.", "r²SCAN+rVV10 single point with band energies (16 atoms, 36 k-points, bands at 1 k-point): 10 s on 4 vCPUs (Intel Xeon).", "BoltzTraP2, band interpolation and Boltzmann transport (16 atoms, 8 bands, 751 irreducible k-points): 24 s on 4 vCPUs (AMD EPYC).", "Together these used 17 vCPU-minutes."]}}